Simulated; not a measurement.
{"material": "amorphous Hf₀.₈Y₀.₂O₁.₉ on GaN", "family": "amorphous insulators on GaN and silicon carbide", "design": {"channel": "GaN", "host": "Hf", "guest": "Y", "share": 0.2, "nitrogen": 0}, "what": "one cell of amorphous Hf₀.₈Y₀.₂O₁.₉", "formula": "Hf24Y6O57", "method": "Quenched from the melt with the learned potential PET-MAD, which also gave the vibrations, and relaxed with its cell in r²SCAN (our DFT code). The gap with vibrations is from one snapshot, so its difference from the gap at rest is noisy. A gap is at Γ. It passes over one filled level for every 20 anions, and up to as many empty ones that are spread over fewer than ten atoms. The optical permittivity is from r²SCAN in VASP.", "check_against_measurements": {"summary": "Barriers for holes were compared with 18 photoemission values from three groups, mostly of simple oxides on GaN. A change of insulator within one group's values was 0.63 eV off, against 1.03 eV for predicting no change, but among the metal oxides alone it was hardly better than predicting no change. Barriers for electrons failed the same check (1.6 eV off, no better than no change), and oxynitrides, the interface's own dipole and the other properties are unchecked.", "properties": {"barrier for holes": {"bar": "missed, with an error in a change of 0.63 eV, where 0.5 was allowed and predicting no change gives 1.03", "least_change_taken_as_resolved": "0.65 eV"}}, "failed": {"barrier for electrons": "an error in a change of 1.63 eV, against a bar of 0.50 and 1.60 for predicting no change"}}, "known_limit": "Against 12 measured cases on GaN and SiC, ten of this method's conduction edges were within about 0.8 eV, as often high as low. MgO's was about 3 eV too low, and that of an oxide of Al and Ti 1.5 eV too high. So a change in the barrier for electrons between insulators was no better than predicting none.", "caveats": ["By our own rule, a cell is partly crystallised if its cations' strongest Bragg peak is over half a perfect crystal's. Glassy ones have 0.15 to 0.4 of it, and some lie between.", "The hybrid's gaps of these glasses can miss those of real films by about 2 eV either way. Silica's is 9.9 eV against a measured 8.9 (Afanas'ev and Stesmans, 2000), and MgO's barriers on GaN are 2.3 eV for holes and 0.1 for electrons, against a measured 1.2 and 2.8 (Supardan and colleagues, 2019)."], "quench_ps": 14.1, "partly_crystallised": true, "density_g_cm3": 8.104, "optical_permittivity_zz": 3.981, "gap_ev": {"r2scan": 4.704, "hse06": 5.76, "dielectric_dependent_pbe0": 6.522, "dielectric_dependent_pbe0_with_vibrations": 6.227}, "cations": {"Hf": {"anions_around": 6.292, "median_bond_angstrom": 2.095}, "Y": {"anions_around": 6.5, "median_bond_angstrom": 2.3}}, "largest_force_left_ev_angstrom": 0.053, "structure_from_learned_potential": {"lattice_angstrom": [[10.538, 0.0, 0.0], [0.0, 10.538, 0.0], [0.0, 0.0, 10.538]], "sites_fractional": [["O", 0.7558, 0.3737, 0.184], ["O", 0.0488, 0.4957, 0.9452], ["O", 0.717, 0.4531, 0.4412], ["Hf", 0.8366, 0.5102, 0.2972], ["O", 0.9309, 0.3089, 0.3587], ["Hf", 0.3515, 0.6052, 0.6776], ["O", 0.2658, 0.9296, 0.9261], ["O", 0.2261, 0.9656, 0.6459], ["O", 0.7691, 0.265, 0.8142], ["Hf", 0.2121, 0.1389, 0.7447], ["O", 0.4591, 0.723, 0.5558], ["O", 0.4895, 0.8945, 0.0418], ["O", 0.918, 0.3313, 0.6152], ["Hf", 0.8791, 0.1926, 0.1984], ["O", 0.6743, 0.599, 0.2456], ["Hf", 0.9165, 0.1468, 0.7556], ["O", 0.8906, 0.6765, 0.3912], ["O", 0.0824, 0.4907, 0.4964], ["Hf", 0.3095, 0.1218, 0.3238], ["Hf", 0.272, 0.4705, 0.2577], ["O", 0.4592, 0.2157, 0.4123], ["O", 0.6116, 0.273, 0.6187], ["O", 0.4678, 0.4262, 0.2694], ["O", 0.8901, 0.0034, 0.1393], ["O", 0.511, 0.6161, 0.0071], ["Y", 0.7843, 0.8235, 0.7268], ["O", 0.0568, 0.8152, 0.1883], ["Hf", 0.5759, 0.2723, 0.2392], ["O", 0.4194, 0.1151, 0.6814], ["O", 0.06, 0.276, 0.8181], ["O", 0.0903, 0.5203, 0.2176], ["Hf", 0.7003, 0.6542, 0.0553], ["O", 0.3414, 0.6342, 0.3238], ["Hf", 0.1091, 0.3128, 0.001], ["O", 0.0626, 0.0301, 0.8372], ["O", 0.1208, 0.8029, 0.4465], ["O", 0.5998, 0.9321, 0.6597], ["O", 0.5424, 0.3465, 0.036], ["Y", 0.0856, 0.9799, 0.0542], ["O", 0.1711, 0.6707, 0.6688], ["O", 0.7893, 0.0131, 0.83], ["Y", 0.2527, 0.8122, 0.2868], ["Hf", 0.4172, 0.9085, 0.6012], ["Y", 0.6972, 0.9693, 0.0189], ["O", 0.2372, 0.2805, 0.6171], ["O", 0.7023, 0.1629, 0.1033], ["O", 0.1317, 0.1011, 0.3943], ["Hf", 0.045, 0.9698, 0.5018], ["Hf", 0.8788, 0.8285, 0.258], ["O", 0.7919, 0.108, 0.6099], ["Hf", 0.4267, 0.3033, 0.5819], ["Hf", 0.7241, 0.3256, 0.9881], ["Hf", 0.0682, 0.6417, 0.0666], ["O", 0.549, 0.0976, 0.9065], ["O", 0.0799, 0.18, 0.1365], ["Hf", 0.3918, 0.0611, 0.0141], ["O", 0.8916, 0.9489, 0.4013], ["Hf", 0.7689, 0.2744, 0.5034], ["Hf", 0.3795, 0.76, 0.9616], ["O", 0.0469, 0.7812, 0.9273], ["Y", 0.9112, 0.4607, 0.7888], ["Hf", 0.0186, 0.6595, 0.5402], ["Hf", 0.6253, 0.1105, 0.7303], ["Hf", 0.1458, 0.8395, 0.7782], ["O", 0.7189, 0.7776, 0.9106], ["O", 0.9861, 0.8567, 0.6571], ["O", 0.7195, 0.185, 0.3426], ["Hf", 0.4152, 0.4555, 0.9481], ["O", 0.8838, 0.6382, 0.1339], ["Y", 0.5312, 0.5823, 0.3956], ["O", 0.7573, 0.5069, 0.9337], ["O", 0.2667, 0.9957, 0.173], ["O", 0.2725, 0.4098, 0.0698], ["O", 0.8822, 0.6296, 0.6744], ["Hf", 0.0832, 0.2995, 0.4877], ["O", 0.3668, 0.7947, 0.7619], ["O", 0.9122, 0.287, 0.0266], ["O", 0.2301, 0.313, 0.3525], ["O", 0.4004, 0.4828, 0.5306], ["O", 0.3065, 0.5981, 0.8707], ["O", 0.4295, 0.4233, 0.7618], ["O", 0.7156, 0.8235, 0.1642], ["O", 0.0487, 0.1326, 0.6134], ["O", 0.3654, 0.9574, 0.4185], ["O", 0.2691, 0.1932, 0.9258], ["O", 0.2556, 0.709, 0.0927], ["O", 0.4369, 0.1585, 0.1733]]}, "structure_after_r2scan": {"lattice_angstrom": [[10.635, 0.22, 0.225], [0.22, 10.552, -0.106], [0.225, -0.106, 10.471]], "sites_fractional": [["O", 0.8402, 0.3646, 0.1674], ["O", 0.0578, 0.497, 0.9607], ["O", 0.7383, 0.4652, 0.4406], ["Hf", 0.8494, 0.5188, 0.2852], ["O", 0.9373, 0.2704, 0.3883], ["Hf", 0.3503, 0.6358, 0.661], ["O", 0.2558, 0.9006, 0.9344], ["O", 0.2419, 0.9586, 0.6686], ["O", 0.724, 0.248, 0.8229], ["Hf", 0.2218, 0.1462, 0.7427], ["O", 0.455, 0.7358, 0.5268], ["O", 0.4775, 0.8698, 0.0488], ["O", 0.9077, 0.3338, 0.6452], ["Hf", 0.8685, 0.166, 0.2262], ["O", 0.6753, 0.576, 0.2311], ["Hf", 0.9059, 0.1568, 0.7669], ["O", 0.8833, 0.6951, 0.3911], ["O", 0.0711, 0.4947, 0.5178], ["Hf", 0.3058, 0.1231, 0.3351], ["Hf", 0.258, 0.475, 0.2537], ["O", 0.4533, 0.2198, 0.4074], ["O", 0.6163, 0.2494, 0.6054], ["O", 0.4526, 0.4275, 0.2714], ["O", 0.88, 0.9886, 0.1144], ["O", 0.5179, 0.6041, 0.9983], ["Y", 0.7729, 0.8277, 0.7251], ["O", 0.0586, 0.8203, 0.1872], ["Hf", 0.5579, 0.2648, 0.2366], ["O", 0.4222, 0.1088, 0.6817], ["O", 0.1287, 0.313, 0.8002], ["O", 0.0707, 0.5291, 0.2329], ["Hf", 0.694, 0.6572, 0.051], ["O", 0.3131, 0.6274, 0.3502], ["Hf", 0.112, 0.3102, 0.9912], ["O", 0.0532, 0.0405, 0.8441], ["O", 0.0914, 0.8325, 0.4435], ["O", 0.6092, 0.9378, 0.6484], ["O", 0.5625, 0.3549, 0.0506], ["Y", 0.082, 0.987, 0.0542], ["O", 0.1696, 0.6959, 0.6605], ["O", 0.7801, 0.0149, 0.8258], ["Y", 0.2427, 0.8171, 0.2981], ["Hf", 0.4259, 0.9177, 0.5999], ["Y", 0.6886, 0.9697, 0.0231], ["O", 0.254, 0.2593, 0.5855], ["O", 0.7121, 0.1709, 0.1093], ["O", 0.13, 0.1003, 0.406], ["Hf", 0.9997, 0.004, 0.5013], ["Hf", 0.8717, 0.8356, 0.2475], ["O", 0.8294, 0.1036, 0.5931], ["Hf", 0.4357, 0.2998, 0.592], ["Hf", 0.7482, 0.3319, 0.9939], ["Hf", 0.07, 0.6499, 0.0718], ["O", 0.5327, 0.0758, 0.9168], ["O", 0.0391, 0.1867, 0.1246], ["Hf", 0.3774, 0.0355, 0.0238], ["O", 0.8847, 0.0003, 0.3544], ["Hf", 0.7759, 0.2886, 0.5102], ["Hf", 0.3804, 0.7415, 0.9546], ["O", 0.0416, 0.774, 0.9258], ["Y", 0.9453, 0.479, 0.7908], ["Hf", 0.0133, 0.6762, 0.5349], ["Hf", 0.6139, 0.1122, 0.746], ["Hf", 0.1172, 0.8587, 0.7759], ["O", 0.7146, 0.7842, 0.9136], ["O", 0.9705, 0.8748, 0.6539], ["O", 0.7062, 0.2152, 0.3457], ["Hf", 0.4245, 0.4347, 0.9475], ["O", 0.881, 0.6561, 0.1329], ["Y", 0.5261, 0.5786, 0.3879], ["O", 0.7747, 0.5115, 0.9363], ["O", 0.2529, 0.0007, 0.1832], ["O", 0.2751, 0.3974, 0.066], ["O", 0.8885, 0.6453, 0.6772], ["Hf", 0.0857, 0.3019, 0.5006], ["O", 0.4113, 0.7868, 0.7602], ["O", 0.928, 0.2836, 0.9204], ["O", 0.2149, 0.3176, 0.3433], ["O", 0.4373, 0.4863, 0.5638], ["O", 0.3363, 0.5762, 0.8432], ["O", 0.4374, 0.333, 0.7913], ["O", 0.7022, 0.8248, 0.1745], ["O", 0.0583, 0.1419, 0.6311], ["O", 0.3645, 0.9612, 0.4204], ["O", 0.2489, 0.1576, 0.9431], ["O", 0.2598, 0.6773, 0.0976], ["O", 0.437, 0.1426, 0.1737]]}, "run_times": ["r²SCAN and HSE06 on the channel's crystal in our DFT code (4 atoms): 11 s on 16 vCPUs (Intel Xeon).", "melt, quench and vibrations of the glass with PET-MAD, 6 runs (87 atoms): 1,227 to 1,283 s each on 4 vCPUs (AMD EPYC).", "r²SCAN relaxation of the glass in our DFT code, 6 runs (87 atoms): 89 to 566 s each on 16 vCPUs (AMD EPYC, Intel Xeon).", "levels of the glass in our DFT code, once with HSE06 and twice with dielectric-dependent PBE0, 6 runs (87 atoms): 328 to 394 s each on 16 vCPUs (AMD EPYC).", "melt and quench of the insulator on the channel with PET-MAD, 10 runs (293 atoms): 897 to 1,518 s each on 16 vCPUs (AMD EPYC, Intel Xeon).", "r²SCAN relaxation of the stack in our DFT code, 10 runs (383 atoms): 543 to 1,703 s each on 16 vCPUs (Intel Xeon)."]}